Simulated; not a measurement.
{"formula": "Ta6NbPd", "space_group": "Cmmm", "property": "Bader charges", "method": {"name": "r²SCAN, with Bader's analysis of the density", "program": "our DFT code", "known_error": "In our tests on over 100 crystals, our DFT code's and VASP's mean charges of an element differed by 0.01 e in the median, and by about 0.3 e at most, in perchlorates, where our DFT code's match a calculation with all the electrons."}, "notes": ["Sites are numbered by element in the order of the structure's list, and are given only where an element's atoms differ by 0.05 e or more.", "A Bader charge is not an oxidation state: in a salt it's usually smaller, and in an alloy it also counts how the atoms share the space.", "Our own script averages the atoms' charges, and gives any maximum of the density on a bond between two like atoms of a non-metal or metalloid to those atoms.", "Electrons between the atoms, as in an electride, count as an atom's unless the density has a maximum there.", "The values leave out spin–orbit coupling."], "structure": {"cell": {"a": 6.536, "b": 9.338, "c": 4.584}, "sites": [["Ta", "4e", 0.25, 0.25, 0], ["Ta", "4h", 0.2419, 0, 0.5], ["Ta", "4j", 0, 0.2506, 0.5], ["Nb", "2a", 0, 0, 0], ["Pd", "2b", 0.5, 0, 0]], "relaxed_in": "r²SCAN", "starting_structure": "a calculated one from the Alexandria database"}, "values": {"mean_charges_e": {"Ta": 0.2, "Nb": 0.11, "Pd": -1.33}, "charges_of_unlike_sites_e": {"Ta1": 0.32, "Ta2": 0.3, "Ta3": -0.01}, "mean_basin_volumes_Å3": {"Ta": 17.3, "Nb": 16.5, "Pd": 19.8}}, "ground_state": {"method": "r²SCAN", "program": "our DFT code", "energy_above_hull_meV_per_atom": 55, "magnetic_order": "none"}, "run_times": {"this_property": ["Our DFT code, r²SCAN single point with Bader charges (8 atoms, 648 k-points): 45 s on 4 vCPUs (AMD EPYC)."]}}